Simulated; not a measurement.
{"film": "amorphous InGaZnO₄ of low density (5.24 g/cm³)", "defect": "one added H", "method": "Plane-wave PAW DFT in VASP 6.6.1, with the potentials In_d, Ga_d_GW, Zn, O and H, at 450 eV, in a periodic amorphous cell of about 72 metal atoms, made self-consistent at the one k-point (¼, ¼, ¼). Each run begins with a rough one in PBEsol, which in a charged cell gives a BRMIX warning, as it starts from neutral atoms. Every run is a single point at a structure that r²SCAN relaxed in our DFT code, in a cell that a learned potential had quenched. A defect's structure is a minimum from a search about one site. It needn't be the lowest there, nor its charge the stable one. The cell has one defect for about 100 O, and a uniform background cancels any charge. Its O are matched to the perfect film's by the least movement, which also names any vacant site, and a distance from the defect is from the nearest of that site and its H. r²SCAN and LAK are meta-GGAs, and HSE06 is a screened hybrid. A shift is a core electron's binding energy, as XPS sees it, less its element's mean in the perfect cell. An initial-state shift has no hole, and is that of the depth of r²SCAN's 1s level, for the metals too. A shift with the hole comes from the cost in total energy of taking an electron from one atom's O 1s, In 3d, Ga 2p or Zn 2p shell and out of the cell, while the valence electrons relax, without spin, and the atoms and the other core electrons are held. That cost less the 1s level's depth is set against its mean over eight O, or two atoms of that metal, drawn at random from the perfect cell, and the difference is added to the initial-state shift. A defect's cell is aligned with the perfect one on the levels of the half of the atoms that lie furthest from the defect. The atoms described are any hydroxyl's O, the nearest metal to any H on metal and, where electrons are trapped, the nearby metal or pair of metals whose spheres gain most s electrons in r²SCAN. Beside an H, those must also match the metals that hold the electrons in our DFT code. If that leaves no O or no metal, the most changed one is added, which is that within 4 Å whose 1s level the defect moves most, up or down. In, Ga and Zn count as bonded to O within 2.65, 2.35 and 2.5 Å, and to H within 2.45, 2.2 and 2.25, and H to O within 1.3.", "film's_making": "The film is modelled by 8 cubic, periodic and stoichiometric cells of 168 atoms, with no surface and no hydrogen of their own. A learned potential cooled each from a melt, at 10 K/ps from 1,900 to 700 K, in a swollen box that it then released, which left it less dense, with wider voids. r²SCAN relaxed the cells to zero pressure, though a cube keeps a shear stress of about 1 GPa, and aged them: it put a vacancy (neutral, and +2) or a proton at each O, or a hydride beside each metal atom, relaxed, undid that and relaxed again, and kept any form that was over 0.04 eV lower with no O–O or metal–metal bond. A wider search can still find lower ones. A sputtered or ALD film isn't made so, and its structure may differ.", "known_errors": "An initial-state shift can have the wrong sign beside a defect: in our first 450 or so defects, r²SCAN's hole added 0.4 to 1.0 eV at a hydroxyl, and took 0.3 to 1.0 eV from a metal with trapped electrons, 0.2 ± 0.1 from a hydride's metal and 0.1 ± 0.2 from an O beside a vacancy. Beside a charged defect that was alone, with no free carriers, the shifts would be roughly 0.2 eV higher for each positive charge and lower for each negative one, which can be 100% of them, and that isn't added. The few drawn atoms leave the zero of the shifts with a hole unsure by about 0.04 eV, or 8% of a shift of 0.5 eV. In five defects' cells, a cutoff of 600 eV or four k-points moved r²SCAN's shifts by at most 0.01 eV, or 2% of their mean size. Between gases, such shifts were within about 5% of those of PySCF with all electrons, though each metal had only two or three gases. No larger cell was tried, and no second code has repeated a film.", "lab_check": "Against hydroxyls' measured O 1s shifts in eight crystalline hydroxides and oxyhydroxides, r²SCAN's were 14% (0.16 eV) off on average, mostly too small, which passes our bar of 25%. LAK's and HSE06's were 12% off. In amorphous InGaZnO₄, ZnGa₂O₄ and ZnAl₂O₄, seven separations of O 1s from a metal's line, less the same in that metal's own oxide, were 92% (0.23 eV) off in r²SCAN, which misses that bar, though the sources themselves scatter by 0.1 to 0.3 eV. The shifts of metal–metal bonds in GaSe and InSe had the right sign and were 33% too small, but are too few for a test. No shift at a vacancy or a hydride was checked.", "series": "XPS shifts: added H atoms in amorphous InGaZnO₄ of low density (5.24 g/cm³)", "cell": {"name": "cell 4, site 93", "atoms_with_no_defect": "In24 Ga24 Zn24 O96", "side_Å": 13.5, "film's_density_g/cm³": 5.24}, "charge": "−1", "hydrogen_is": "a hydroxyl", "atoms_within_4_Å_of_the_defect_or_described_below,_by_their_numbers_in_this_cell,_xyz_in_Å": "H 168: 0.00 0.00 0.00; O 151: 0.78 0.59 -0.05; O 116: -1.37 -1.37 -0.25; O 93: -0.13 -0.12 -2.51; Ga 38: 1.55 0.61 -1.89; Ga 26: -0.65 -1.80 -1.92; In 19: 0.42 2.71 0.13; Ga 37: -2.26 0.50 2.36; Zn 68: -3.20 -0.52 -0.68; Zn 71: -0.05 1.17 3.11; O 100: 1.56 2.47 -1.63; O 117: 0.77 -2.89 -1.56; O 115: 3.11 -0.38 -1.38; Ga 27: -2.19 -2.40 1.05; O 92: 0.92 2.60 2.13; O 129: -1.53 3.20 -0.34; Zn 53: 2.46 -2.14 -1.49; O 155: -3.43 0.84 0.71; O 153: -2.47 -1.37 2.53; Zn 48: -1.71 0.77 -3.31", "about_this_form": ["Its H is bonded as at charge +1, and metals nearby trap the two further electrons. Except in Ga-rich films with no In, such forms nearly always lie over their site's form at +1 in HSE06, even with the Fermi level at the conduction edge.", "The film doesn't go back once this defect is undone, so its changes include a lasting rearrangement."], "atoms": [{"line": "O 1s of atom 151", "is": "a hydroxyl's O", "neighbours_(and_how_many_O_each_metal_has)": "Ga at 2.00 Å (5 O), In at 2.16 Å (5 O); H at 0.974 Å", "from_the_defect_Å": 0.97, "in_the_perfect_film": "Ga at 1.78 Å (4 O), Zn at 1.88 Å (4 O), In at 2.31 Å (5 O)", "moved_from_there_Å": 2.51, "initial-state_shift_in_r²SCAN_eV": -0.24, "of_which_the_change_from_the_perfect_film_eV": -0.13, "shift_with_the_hole_eV": {"r²SCAN": 0.47, "LAK": 0.56, "HSE06": 0.48}}, {"line": "Ga 2p of atom 37", "is": "a metal with a share of the trapped electrons", "neighbours": "O at 1.90, 1.91 and 2.06 Å; nearest metal Zn at 2.42 Å", "from_the_defect_Å": 3.3, "in_the_perfect_film": "O at 1.78, 1.86, 1.87 and 1.92 Å; nearest metal In at 3.04 Å", "moved_from_there_Å": 0.39, "s_electrons_gained_in_r²SCAN": 0.14, "initial-state_shift_in_r²SCAN_eV": 0.06, "of_which_the_change_from_the_perfect_film_eV": -0.12, "shift_with_the_hole_eV": {"r²SCAN": -0.32, "LAK": -0.32, "HSE06": -0.37}}], "other_atoms_within_4_Å": {"columns": "the atom (and its neighbours), its distance from the defect in Å, its initial-state shift in r²SCAN, and the change in that from the perfect film, in eV", "rows": ["O 116 (Ga2Zn) 1.96 -0.11 0.18", "O 93 (Ga2Zn) 2.51 -0.27 -0.52", "Ga 38 (5 O, was 4 O) 2.52 -0.03 -0.47", "Ga 26 (4 O) 2.71 -0.09 -0.05", "In 19 (5 O) 2.74 -0.17 -0.48", "Zn 68 (4 O) 3.31 0.20 0.01", "Zn 71 (3 O, was 4 O) 3.32 0.32 0.46", "O 100 (InGa2) 3.35 -0.03 -0.56", "O 117 (GaZn2) 3.37 -0.07 -0.11", "O 115 (InGaZn) 3.42 0.20 -0.56", "Ga 27 (4 O) 3.42 -0.01 -0.01", "O 92 (InGaZn) 3.48 -0.16 0.09", "O 129 (InZn2) 3.56 -0.41 -0.11", "Zn 53 (3 O) 3.58 0.63 -0.16", "O 155 (InGaZn2) 3.61 0.62 -0.15", "O 153 (InGa2) 3.80 -0.14 -0.31", "Zn 48 (4 O) 3.80 0.51 -0.13"]}, "initial-state_shifts_in_r²SCAN_of_the_cell's_95_O_other_than_a_hydroxyl's": {"mean_change_from_the_perfect_film_of_the_9_within_4_Å_eV": -0.23, "greatest_eV": {"here": 0.62, "at_the_same_sites_in_the_perfect_film": 0.77}, "number_over_+0.8_eV": {"here": 0, "at_the_same_sites_in_the_perfect_film": 0}}, "rough_addition_to_the_shifts_beside_the_defect_if_it_were_alone,_with_no_background_or_free_carriers,_as_a_point_charge_in_the_film's_calculated_static_permittivity_eV": -0.25, "mean_seconds_for_one_hole_on_16_vCPUs,_with_the_last_two_starting_from_r²SCAN's_orbitals": {"the start in PBEsol": 276, "r²SCAN": 492, "LAK": 582, "HSE06": 2880}, "run_times": ["r²SCAN ground state, with core levels and field gradients, in VASP, 2 runs (168 to 169 atoms): 655 to 924 s each on 16 vCPUs (AMD EPYC).", "single points with a core hole in r²SCAN, then LAK, then HSE06, in VASP, 2 runs (169 atoms): 4,015 to 4,450 s each on 16 vCPUs (AMD EPYC, Intel Xeon).", "LAK ground state, with core levels and field gradients, in VASP (169 atoms): 635 s on 16 vCPUs (Intel Xeon).", "HSE06 ground state, with core levels and field gradients, in VASP (169 atoms): 3,984 s on 16 vCPUs (AMD EPYC)."]}